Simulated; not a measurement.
{"formula": "SrMg2Au4Al", "space_group": "R-3m", "property": "Mössbauer parameters", "of": {"nucleus": "197Au"}, "method": {"name": "r²SCAN", "program": "dft", "known_error": "Those of linear gold(I) were 11 to 38% too small, and those of square-planar gold(III) up to 1.9 mm/s off, most of all where the measured one is near zero."}, "notes": ["Spin–orbit coupling is left out, which can move the gradients at and beside Au. In our tests it moved some heavy elements' by next to nothing, and Bi's in Bi₂Se₃ by over half.", "The line was fitted to shifts from −1.47 to +2.45 mm/s, so one outside that range may be further off."], "caution": "Some of these results are doubtful; see the notes after them.", "values": {"sites": {"Au1": {"isomer_shift_mm_per_s": null, "quadrupole_splitting_mm_per_s": 0.65, "Vzz_1e21_V_per_m2": 6.09, "asymmetry": 0, "Vzz_axis": "along c (towards a neighbouring Mg)"}, "Au2": {"isomer_shift_mm_per_s": null, "quadrupole_splitting_mm_per_s": -0.42, "Vzz_1e21_V_per_m2": -3.96, "asymmetry": 0, "Vzz_axis": "along c (towards a neighbouring Al)"}}}, "structure": {"cell": {"a": 4.519, "c": 28.086}, "sites": [["Sr", "3a", 0, 0, 0], ["Mg", "6c", 0, 0, 0.2369], ["Au", "6c", 0, 0, 0.1364], ["Au", "6c", 0, 0, 0.4052], ["Al", "3b", 0, 0, 0.5]], "relaxed_in": "r²SCAN", "starting_structure": "a calculated one from the Alexandria database"}, "ground_state": {"method": "r²SCAN", "program": "dft", "energy_above_hull_meV_per_atom": 87, "magnetic_order": "none"}, "notes_on_the_results": {"notes": ["The parameters are for atoms at rest. Velocities are for the γ ray of 77.3 keV. The splitting has the sign of eQVzz, for the ground level's tabulated quadrupole moment Q of +547 mb (Stone, IAEA, INDC(NDS)-0833, 2021). A site's number counts its element's sites in the structure's order.", "At Au1 the isomer shift comes out as +3.41 mm/s.", "At Au1, a coarser mesh of k-points changes the quadrupole splitting by 0.04 mm/s.", "At Au2 the isomer shift comes out as +6.69 mm/s.", "By Löwdin's projections in the DFT code, Au1's d orbitals hold 9.72 electrons, and dxy + dx²−y² − (dxz + dyz)/2 − dz² is −0.04, with z along the axis of Vzz; Au2's d orbitals hold 9.74 electrons, and dxy + dx²−y² − (dxz + dyz)/2 − dz² is +0.03, with z along the axis of Vzz. These counts move charge from anions to cations, so they compare only between sites with like neighbours, and to about 0.03 electron. A positive imbalance makes Vzz more positive, but uneven p orbitals, which aren't counted, often outweigh it.", "The isomer shift is against a source in Pt, from the density at the nucleus by a straight line that is fitted to the measured shifts of 12 sites. It misses those by nearly a fifth of their range, so the shift isn't given as a value."]}, "run_times": {"this_property": ["r²SCAN single point with electric field gradients (8 atoms, 2,700 k-points): 2.0 min on 4 vCPUs (Intel Xeon).", "r²SCAN single point with electric field gradients on a coarser k-mesh as a check (8 atoms, 1,372 k-points): 36 s on 4 vCPUs (Intel Xeon).", "r²SCAN single point (8 atoms, 578 k-points): 34 s on 4 vCPUs (Intel Xeon).", "Together these used 13 vCPU-minutes."]}}